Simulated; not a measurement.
{"formula": "CaEuP2O7", "space_group": "P-1", "property": "relaxed structure and formation energy", "method": {"name": "r²SCAN", "program": "dft", "known_error": "On oxides and halides in our tests, it missed measured formation enthalpies by 0.07 eV per atom and volumes by 1% on average. Its competing phases and elements may have used any of our builds. Put on one zero, their energies agreed within 0.13 meV per atom in nine of ten, but about one magnetic run in fifty ended in another state."}, "notes": ["A learned potential took the relaxation's first steps, and DFT finished it. No distortion of lower symmetry was looked for, except any that an order of spins or orbitals brings, so the crystal may be unstable against one.", "The hull is built from a list of measured and predicted phases of these elements, in the same method. Most of those were relaxed by a learned potential and then loosely by DFT, which in a few left the potential's cell as it was.", "A label such as P1 counts that element's sites, in the structure's order.", "Our list of phases has no other structure of this formula, so none was compared.", "r²SCAN can make the volume of a compound of divalent Eu 5% too small.", "r²SCAN can choose the wrong magnetic order, or give one to a crystal that really has none."], "caution": "Some of these results are doubtful; see the notes after them.", "values": {"formation_energy_eV_per_atom": -2.981, "energy_above_hull_meV_per_atom": 9, "cohesive_energy_eV_per_atom": 5.79, "band_gap_eV": 1.07, "gap_is_direct": true, "least_direct_gap_eV": 1.07, "density_g_per_cm3": 4.19, "volume_Å3_per_atom": 13.17, "magnetic_order": "ferromagnetic", "kind_of_order_is_decided_in_this_method": false, "net_moment_μB_per_formula_unit": 7.0, "dimensions_of_bonding": 3, "is_polar": false, "nearest_neighbours_Å": {"P–O": 1.5, "Ca–O": 2.29, "Eu–O": 2.5}, "neighbours": {"Ca": "6 O at 2.29 to 2.43 Å [CaO₆ octahedron, angles 76 to 102°]", "Eu": "8 O at 2.50 to 2.99 Å", "P1 and P2": "4 O at 1.50 to 1.64 Å", "O1, O2 and O5": "1 P at 1.51 to 1.52 Å, 1 Ca at 2.29 to 2.37 Å and 1 Eu at 2.50 to 2.65 Å", "O3": "1 P at 1.54 Å, 2 Ca at 2.39 and 2.43 Å and 1 Eu at 2.77 Å", "O4": "2 P at 1.60 and 1.64 Å (132° apart)", "O6": "1 P at 1.50 Å and 2 Eu at 2.50 and 2.58 Å", "O7": "1 P at 1.53 Å, 1 Ca at 2.37 Å and 2 Eu at 2.60 and 2.99 Å"}, "shortest_distances_of_other_pairs_Å": {"Eu–P": 3.27, "Ca–Ca": 3.6, "Eu–Eu": 3.79, "Ca–Eu": 3.86}, "lowest_mixture_of_other_formulas": [{"formula": "Ca2P2O7", "space_group": "P4_1", "share_of_atoms": 0.5, "formation_energy_eV_per_atom": -3.003}, {"formula": "Eu5(PO4)4", "space_group": "P-1", "share_of_atoms": 0.379, "formation_energy_eV_per_atom": -3.07, "structure_is_by_analogy": true}, {"formula": "Eu2P3O10", "space_group": "Cm", "share_of_atoms": 0.114, "formation_energy_eV_per_atom": -2.863, "structure_is_by_analogy": true}, {"formula": "P", "share_of_atoms": 0.008}], "energy_above_that_mixture_meV_per_atom": 9}, "structure": {"cell": {"a": 6.833, "b": 6.828, "c": 6.872, "alpha": 65.29, "beta": 84.23, "gamma": 88.32}, "sites": [["Ca", "2i", 0.1524, 0.2664, 0.1012], ["Eu", "2i", 0.3695, 0.697, 0.2666], ["P", "2i", 0.1396, 0.1831, 0.6314], ["P", "2i", 0.3563, 0.7739, 0.7652], ["O", "2i", 0.0636, 0.9081, 0.261], ["O", "2i", 0.1366, 0.3528, 0.4027], ["O", "2i", 0.1928, 0.6495, 0.9433], ["O", "2i", 0.2575, 0.9851, 0.5993], ["O", "2i", 0.2543, 0.2439, 0.7757], ["O", "2i", 0.4336, 0.6539, 0.6338], ["O", "2i", 0.4842, 0.1584, 0.133]], "relaxed_in": "r²SCAN", "before_relaxation": {"source": "a guess, made by putting other elements into another crystal's structure, and relaxing or resizing it with learned potentials", "space_group": "P-1", "cell": {"a": 6.849, "b": 6.883, "c": 6.902, "alpha": 65.45, "beta": 84.04, "gamma": 88.05}, "sites": [["Ca", "2i", 0.1536, 0.2623, 0.1057], ["Eu", "2i", 0.3664, 0.6843, 0.2699], ["P", "2i", 0.1412, 0.1798, 0.6369], ["P", "2i", 0.3507, 0.7658, 0.7677], ["O", "2i", 0.0646, 0.9022, 0.262], ["O", "2i", 0.1459, 0.3458, 0.4085], ["O", "2i", 0.1876, 0.6408, 0.9422], ["O", "2i", 0.2544, 0.9794, 0.6104], ["O", "2i", 0.2546, 0.2393, 0.7811], ["O", "2i", 0.425, 0.6556, 0.6272], ["O", "2i", 0.4886, 0.1785, 0.1257]]}}, "notes_on_the_results": {"notes": ["Through its 6 O, Ca shares edges with 1 Ca and 3 Eu, and corners with 1 Eu and 6 P. Through its 8 O, Eu shares edges with 3 Ca, 2 Eu and 1 P, and corners with 1 Ca and 6 P. Through its 4 O, P1 shares corners with 3 Ca, 3 Eu and 1 P (P–O–P 132°). Through its 4 O, P2 shares an edge with 1 Eu, and corners with 3 Ca, 3 Eu and 1 P (P–O–P 132°).", "The formation energy is relative to fcc Ca, distorted bcc Eu (antiferromagnetic in r²SCAN), black P (measured enthalpies usually start from red P or else from white P, which lies higher) and O₂ molecules.", "Going by its formulas, the lowest mixture of competing phases holds more trivalent Eu than the crystal does. r²SCAN binds that ion too weakly, and so puts the crystal too low against that mixture.", "The magnetic order is undecided, since the lowest states are too close to rank with confidence.", "The gap depends on the order: in r²SCAN and on the same k-points, another state, with opposed spins and no net moment, has a gap that is 0.08 eV wider.", "The band gap is direct, at Γ. Both edges of the gap belong to the majority spin. r²SCAN puts europium's filled 4f states too high, so the real gap may be much wider than r²SCAN's."]}, "run_times": {"relaxation_and_ground_state": ["The learned potential PET-OMat, first guess at the structure, which DFT may not use (22 atoms): 15 s on 4 vCPUs (AMD EPYC).", "r²SCAN single point, 28 runs (spin-polarised): from 5 s (22 atoms, 24 k-points, light settings) to 4.6 min (88 atoms, 48 k-points) on 16 vCPUs, summing to 14 min.", "r²SCAN relaxation (22 atoms, 36 k-points, spin-polarised, 8 steps): 37 s on 16 vCPUs (Intel Xeon).", "r²SCAN single point with band energies, 2 runs (22 atoms, 192 k-points, spin-polarised): 55 s (bands at 125 k-points) and 58 s (bands at 22 k-points) on 16 vCPUs (Intel Xeon).", "Together these used 4.3 vCPU-hours."]}}